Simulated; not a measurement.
{"formula": "InBiPo", "space_group": "Pnma", "property": "relaxed structure and formation energy", "method": {"name": "r²SCAN+rVV10", "program": "dft", "known_error": "On compounds with a large volume per atom in our tests, it missed measured formation enthalpies by 0.06 eV per atom and volumes by 1.7% on average."}, "notes": ["A learned potential took the relaxation's first steps, and DFT finished it. No distortion of lower symmetry was looked for, except any that an order of spins or orbitals brings, so the crystal may be unstable against one.", "The hull is built from a list of measured and predicted phases of these elements, in the same method. Most of those were relaxed by a learned potential and then loosely by DFT, which in a few left the potential's cell as it was.", "Without spin–orbit coupling, which lowers free atoms of Tl, Pb, Bi and Po, the cohesive energy is too high.", "The density takes Po's mass number as 209.", "Our list of phases has no other structure of this formula, so none was compared.", "Nearly all the compounds of Po from which the hull is built are copies of like elements' compounds, so a missing competing phase is likelier than usual.", "Polonium has no stable isotope, so this crystal is radioactive.", "Without spin–orbit coupling, the gap in r²SCAN+rVV10 of a compound of Pb, Bi or Po can be far wider than the real one, as it is in PbTe and Bi₂Te₃.", "With spin–orbit coupling a gap in r²SCAN+rVV10 is usually too narrow, so it needn't be nearer the real one than the gap without."], "caution": "Some of these results are doubtful; see the notes after them.", "values": {"formation_energy_eV_per_atom": -0.202, "energy_above_hull_meV_per_atom": 0, "cohesive_energy_eV_per_atom": 2.75, "band_gap_eV": 0.26, "gap_is_direct": false, "least_direct_gap_eV": 0.29, "density_g_per_cm3": 8.18, "volume_Å3_per_atom": 36.04, "magnetic_order": "none", "formation_energy_with_spin_orbit_eV_per_atom": -0.149, "band_gap_with_spin_orbit_eV": 0.0, "states_at_fermi_level_with_spin_orbit_per_eV_per_atom": null, "dimensions_of_bonding": 3, "is_polar": false, "nearest_neighbours_Å": {"In–Bi": 2.91, "In–Po": 2.93}, "neighbours": {"In": "1 Bi at 2.91 Å and 3 Po (1 at 2.93 and 2 at 2.97 Å)", "Bi": "1 In at 2.91 Å and 2 Bi at 3.07 Å", "Po": "3 In (1 at 2.93 and 2 at 2.97 Å)"}, "shortest_distances_of_other_pairs_Å": {"Bi–Po": 3.79}, "lowest_mixture_of_other_formulas": [{"formula": "InPo", "space_group": "R3m", "share_of_atoms": 0.667, "formation_energy_eV_per_atom": -0.292, "structure_is_by_analogy": true}, {"formula": "Bi", "share_of_atoms": 0.333}], "energy_above_that_mixture_meV_per_atom": -7}, "structure": {"cell": {"a": 17.401, "b": 4.49, "c": 5.535}, "sites": [["In", "4c", 0.1693, 0.25, 0.1448], ["Bi", "4c", 0.0328, 0.25, 0.8421], ["Po", "4c", 0.331, 0.25, 0.995]], "relaxed_in": "r²SCAN+rVV10", "before_relaxation": {"source": "a guess, made by putting other elements into another crystal's structure, with its cell estimated from like compounds, by learned potentials and a fit to DFT's volumes", "space_group": "Pnma", "cell": {"a": 17.516, "b": 4.486, "c": 5.724}, "sites": [["In", "4c", 0.1706, 0.25, 0.1414], ["Bi", "4c", 0.0335, 0.25, 0.8482], ["Po", "4c", 0.3308, 0.25, 0.982]]}}, "notes_on_the_results": {"notes": ["The values with spin–orbit coupling rest on a further run, with no atom moved. All the others leave it out. In our tests on four compounds of Pb, formation energies lay 0.12 eV per atom below measured enthalpies on average without the coupling, and 0.03 below with it. Its states at the Fermi level have no value with spin–orbit coupling, since the mesh of k-points doesn't resolve so few.", "With a gap as narrow as this crystal's, r²SCAN+rVV10 can put the wrong valley lowest, as it does in Ge.", "The formation energy is relative to fcc In, rhombohedral Bi and simple cubic Po.", "The relaxed crystal is itself among the listed phases, one built by analogy with a form of BiInTe.", "No moments survive from a start with parallel spins.", "The band gap is indirect, from a point near k = (0, 0, 0.14) to a point near k = (0, 0, 0.22). At their nearest, the two edges' k-points lie 0.09 Å⁻¹ apart. The least direct gap lies at a point near k = (0, 0, 0.22). Here k is in the reciprocal axes of the conventional cell.", "With spin–orbit coupling it has no gap, as the valence and conduction bands overlap by at least 0.04 eV."]}, "run_times": {"relaxation_and_ground_state": ["The learned potential PET-MAD, first guess at the structure, which DFT may not use (12 atoms): 10 s on 4 vCPUs (AMD EPYC).", "r²SCAN+rVV10 single point, 4 runs (12 atoms, 24 k-points): from 32 s (light settings) to 95 s (spin-polarised) on 4 vCPUs (Intel Xeon), summing to 3.6 min.", "r²SCAN+rVV10 relaxation, 2 runs (12 atoms): 2.8 min (112 k-points, 7 steps) and 4.5 min (40 k-points, 21 steps) on 16 vCPUs (Intel Xeon).", "r²SCAN+rVV10 single point with band energies, 3 runs (12 atoms, 48 k-points): from 15 s (bands at 21 k-points) to 38 s (bands at 82 k-points) on 16 vCPUs (Intel Xeon), summing to 77 s.", "r²SCAN+rVV10 single point with band energies (12 atoms, 48 k-points, bands at 4 k-points): 60 s on 4 vCPUs (Intel Xeon).", "r²SCAN+rVV10+SOC single point with band energies (12 atoms, 24 k-points, bands at 14 k-points): 2.2 min on 16 vCPUs (Intel Xeon).", "r²SCAN+rVV10+SOC single point with density of states (12 atoms, 50 k-points, 400-point k-mesh for the density of states): 6.7 min on 16 vCPUs (Intel Xeon).", "Together these used 5.0 vCPU-hours."]}}